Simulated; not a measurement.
{"formula": "Li3N", "space_group": "P6/mmm", "property": "how the gap and the moments change with volume and pressure", "method": {"name": "a calculation under pressure, starting from the crystal as relaxed in revPBE+D3", "program": "our DFT code", "run_in": "revPBE+D3", "as_run": ["Our DFT code calculated the response to pressure, in revPBE+D3."], "in_general": "The crystal is held at 2% less and more volume, or 1% if its gap is narrow, with its shape and atoms relaxed, in the ground state's own method and magnetic order. The gap is that method's own, and not a hybrid's. No slope counts where the two sides differ widely, as when another band edge or spin state takes over. Our DFT code or VASP gives each cell's forces, stress, moments and levels. Our DFT code relaxes the atoms, and our own scripts do so for VASP, whose stress they correct for its cutoff. They also choose the cells and take differences."}, "values": {"gap's_slope_with_the_logarithm_of_the_volume_in_eV": 0.47, "gap's_slope_with_pressure_in_meV_per_GPa": -7.7, "least_direct_gap's_slope_with_the_logarithm_of_the_volume_in_eV": -3.16, "growth_of_the_moments_for_1%_more_volume_in_%": null, "bulk_modulus_under_hydrostatic_pressure_in_GPa": 62}, "structure": {"cell": {"a": 3.517, "c": 3.729}, "sites": [["Li", "1a", 0, 0, 0], ["Li", "2d", "1/3", "2/3", 0.5], ["N", "1b", 0, 0, 0.5]], "relaxed_in": "revPBE+D3", "starting_structure": "a measured one from the Crystallography Open Database"}, "notes_on_the_results": {"notes": ["Our DFT code calculated the response to pressure, in revPBE+D3.", "Under pressure: with 2% less and more volume (steps of 0.02 in ln V), and the shape and atoms relaxed, the pressure changes by +1.28 and −1.18 GPa, which is a bulk modulus of 61.5 GPa. Each 1% of volume changes a by 0.33% and c by 0.34%.", "The revPBE+D3 gap changes by −10 meV when squeezed and by +9 meV when stretched, so dE/d ln V is 0.47 eV and dE/dP is −7.7 meV per GPa.", "The least direct gap changes by +64 meV when squeezed and by −63 meV when stretched, so its dE/d ln V is −3.16 eV and its dE/dP is 51.4 meV per GPa."]}, "run_times": {"this_calculation": ["Our DFT code, revPBE+D3 relaxation in a fixed cell, 5 runs (4 atoms, 1,210 k-points, 1 step): 1 to 2 s each on 4 vCPUs (AMD EPYC), summing to 7 s.", "Our DFT code, revPBE+D3 single point with band energies, 3 runs (4 atoms, 294 k-points): from 1 s (bands at 73 k-points) to 1 s (bands at 59 k-points) on 4 vCPUs (AMD EPYC), summing to 3 s.", "Together these used 40 vCPU-seconds."]}}